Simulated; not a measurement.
{"material": "amorphous SrTiO₃", "defect": "W in place of Ti", "method": "These results are calculated by density functional theory, in the hybrid HSE06 unless a key names another functional. The film is modelled by 6 periodic cells, with no surface, which were chosen from 8 for a low energy and a wide gap. First the learned potential PET-MAD-S 1.6 quenched them from the melt at about 60 K/ps, with springs to keep hot anions from pairing. r²SCAN then aged each by keeping whichever of over 100 local disturbances lowered it, and r²SCAN+rVV10 relaxed it to zero stress. Plain r²SCAN then relaxed its atoms once more. Each site is a random Ti atom of a cell. The film only relaxes about the defect, and isn't melted or annealed with it, so an impurity that was there during growth may be bonded otherwise. Our plane-wave PAW DFT code relaxed each charge at fixed volume and spin, first in r²SCAN (500 eV) from distorted starts and from the neighbouring charges' structures, and then in HSE06 (450 eV) from the best of those, at Γ. Spin–orbit coupling and zero-point motion are left out. Charged cells have Kumagai and Oba's correction, and vertical levels that of Gake et al., both in our own code, with the film's dielectric constants from perturbation theory in r²SCAN, at Γ in one to three of its cells.", "known_error": "In our tests, mostly on vacancies, H and main-group guests in oxides and nitrides, a site's thermodynamic level in HSE06 moved by 0.05 eV in VASP at the same structures (root mean square), by 0.2 in a cell four times as large, and by 0.2 with 60% more starts, which moved a mean of six sites by 0.1. Most hardly moved, and a few by 1 eV or more. Those starts moved HSE06's vertical levels by 0.4 eV, and formation energies in both HSE06 and r²SCAN by 0.2, apart from two sites in Si₃N₄. Where we compared them, HSE06's gaps of such cells lay from about 1.5 eV under measured ones (SiO₂ and AlN) to about 1 over (Nb₂O₅), so whether a level near an edge is in a real film's gap isn't settled.", "check_against_measurements": "In HSE06, eleven vertical levels in amorphous oxides were 0.9 eV from measured absorption, photoemission and detrapping energies (root mean square), which misses our bar of 0.6, though an absorption also has the attraction that these leave out. The error in a change was 1.2 eV, against 2.1 for predicting none. HSE06's thermodynamic levels in two silicate glasses failed against redox potentials in melts: under 80% of pairs were in order, and changes were worse than predicting none. A melt compensates each charge and these cells don't, and the errors follow the defect's charge, by about 1 eV for each unit.", "definitions": "A level is the Fermi level at which two relaxed charges are equal in energy, whatever barrier lies between them. A vertical level keeps the atoms of its first charge, and has no attraction between electron and hole. Each method's edges are its own highest filled and lowest empty levels of the same cell with nothing added. They can be tail states, and they and the film's own traps can lie on the miscoordinated atoms that a fast quench leaves. U is the level at which a charge gains an electron less that at which it loses one. It is given only at sites where every carrier is on or beside the defect, and the spin on the W changes in both steps with no bond between anions made or broken, so its mean needn't be the difference of the mean levels. A carrier counts as spread if under about half of it lies in a sphere of 15 atoms' volume. So small a cell can't hold a shallow, hydrogen-like state. A state with no unpaired electron is spin-restricted. Each method has its own state of each charge, which is the lowest that it found, except that one with a spread carrier has to be 0.7 eV lower to count, and one with a carrier trapped elsewhere 0.5 eV. Charges that weren't tried can be lower, as the film itself can trap further carriers. A bond is any contact within 0.45 Å of the covalent radii's sum that no third atom bridges at over 80°. Formation energies have the Fermi level at the method's own valence edge, and exchange atoms with bcc W and ω-Ti. They leave out what the glass itself gained, where undoing the defect shows a gain. If the W held all the change, its formal valence would be the charge plus 4. An atom's spin or share is that in its Voronoi cell.", "charges_tried": ["+2", "+1", "0", "−1"], "site": "6 of 6", "place_angstrom": [9.34, 10.14, 2.73], "bonds_of_the_Ti_that_was_there_in_r2scan": "O at 1.82, O at 1.84, O at 1.90, O at 1.96, O at 2.08 Å", "the_host_cells_atoms_by_number_of_bonds_in_r2scan": {"O": {"3": 15, "4": 42, "5": 6}, "Sr": {"6": 11, "7": 8, "8": 1, "9": 1}, "Ti": {"4": 4, "5": 14, "6": 3}}, "structure_before_relaxing_made_from_the_r2scan_host": {"lattice_angstrom": [[11.464, -0.147, -0.447], [-0.154, 11.948, -0.421], [-0.447, -0.413, 11.428]], "positions_angstrom": {"O1": [4.31, 3.38, 9.36], "O2": [9.69, 2.87, 1.45], "O3": [8.08, 9.52, 4.26], "O4": [0.43, 6.87, 7.25], "O5": [6.58, 5.36, 3.87], "O6": [7.07, 0.87, 1.46], "O7": [7.52, 3.92, 6.36], "O8": [5.19, -0.93, 2.92], "O9": [7.19, 2.65, 3.82], "O10": [8.88, 6.12, 5.21], "O11": [7.05, 2.69, 9.05], "O12": [3.0, 1.27, 5.42], "O13": [4.78, 1.73, 2.46], "O14": [0.93, 8.01, 1.34], "O15": [8.18, -0.38, 10.66], "O16": [4.66, 0.26, 7.65], "O17": [10.14, 4.43, 7.77], "O18": [1.79, -0.39, 3.72], "O19": [7.83, 6.13, 10.12], "O20": [3.42, 10.36, 5.35], "O21": [0.75, 3.83, 2.87], "O22": [0.67, 9.39, 8.2], "O23": [5.13, 7.46, 9.71], "O24": [3.5, 4.39, 2.93], "O25": [7.54, 9.97, 1.96], "O26": [10.21, 2.98, 10.03], "O27": [7.76, 8.87, 10.9], "O28": [2.24, 0.09, 9.33], "O29": [3.18, 11.22, 0.6], "O30": [6.79, 10.86, 7.37], "O31": [3.06, 5.73, 0.04], "O32": [0.88, 8.82, 4.51], "O33": [1.3, 3.81, 8.76], "O34": [4.83, 3.07, 6.74], "O35": [3.97, 6.83, 6.81], "O36": [10.84, 1.75, 5.72], "O37": [5.46, 8.34, 3.36], "O38": [3.59, 8.27, 0.69], "O39": [1.95, 7.58, 9.74], "O40": [10.67, 0.25, 8.13], "O41": [9.93, 7.79, 8.66], "O42": [2.42, 6.94, 3.24], "O43": [9.62, 3.89, 3.94], "O44": [1.74, 13.85, 0.25], "O45": [2.19, 4.71, 5.31], "O46": [6.28, 3.77, 1.0], "O47": [10.16, 11.2, 3.99], "O48": [0.96, -0.41, 6.83], "O49": [0.28, 11.16, 10.4], "O50": [0.02, 6.1, 3.89], "O51": [5.96, 10.94, -0.27], "O52": [9.46, 11.41, 1.33], "O53": [9.42, 10.22, 6.47], "O54": [11.48, 5.94, 9.88], "O55": [5.78, 5.48, 8.02], "O56": [9.65, 5.66, 1.39], "O57": [6.95, 8.0, 7.32], "O58": [5.99, 10.86, 4.99], "O59": [8.29, 12.49, 5.51], "O60": [6.77, 7.04, 0.91], "O61": [4.46, 1.14, -0.2], "O62": [4.41, 9.28, 7.78], "O63": [10.13, 8.52, 2.48], "Sr64": [3.89, 3.49, 0.31], "Sr65": [10.22, 7.59, -0.14], "Sr66": [6.01, 0.56, 9.74], "Sr67": [2.36, 1.96, 3.14], "Sr68": [8.29, 5.99, 7.67], "Sr69": [3.59, 9.28, 10.15], "Sr70": [4.72, 6.38, 1.99], "Sr71": [8.01, 7.13, 2.96], "Sr72": [2.77, 2.01, 7.79], "Sr73": [3.09, 5.48, 8.91], "Sr74": [3.0, 9.61, 2.59], "Sr75": [2.31, 8.43, 6.42], "Sr76": [10.79, 1.31, -0.15], "Sr77": [4.66, 5.04, 5.36], "Sr78": [9.36, 1.48, 3.55], "Sr79": [5.55, 1.36, 5.23], "Sr80": [10.24, 8.23, 5.43], "Sr81": [8.5, 9.7, 8.68], "Sr82": [-0.11, 4.65, 6.13], "Sr83": [9.02, 2.29, 7.72], "Sr84": [8.36, 4.29, -0.25], "Ti85": [6.25, 9.88, 3.34], "Ti86": [-0.22, 4.34, 9.6], "Ti87": [1.97, 5.11, 3.6], "Ti88": [6.66, 7.31, 10.78], "Ti89": [2.22, 7.31, 0.08], "Ti90": [5.35, 7.49, 7.83], "Ti91": [0.61, 7.66, 3.21], "Ti92": [0.2, 7.6, 8.84], "Ti93": [10.5, 12.01, 5.73], "Ti94": [10.42, 4.31, 2.32], "Ti95": [2.57, 0.51, -0.16], "Ti96": [5.1, 0.06, 1.31], "Ti97": [4.94, 10.64, 6.63], "Ti98": [2.25, -0.34, 5.41], "Ti99": [7.82, 10.8, 5.8], "Ti100": [5.7, 3.65, 8.21], "Ti101": [0.48, 11.2, 8.55], "Ti102": [7.86, 11.07, 0.25], "Ti103": [7.96, 4.55, 4.74], "Ti104": [6.44, 2.46, 2.19], "W105": [9.34, 10.14, 2.73]}}, "gap_in_hse06_ev": 4.64, "gap_in_r2scan_ev": 3.29, "levels": [{"charges": "+2/+1", "above_valence_edge_in_hse06_ev": 2.99, "below_conduction_edge_in_hse06_ev": 1.65, "above_valence_edge_in_r2scan_ev": 2.3}, {"charges": "+1/0", "above_valence_edge_in_hse06_ev": 3.8, "below_conduction_edge_in_hse06_ev": 0.84, "above_valence_edge_in_r2scan_ev": 2.95}, {"charges": "0/−1", "above_valence_edge_in_hse06_ev": 3.82, "below_conduction_edge_in_hse06_ev": 0.82, "above_valence_edge_in_r2scan_ev": 3.23, "notes_on_hse06": ["Here a carrier lies mainly on the film's atoms beyond the defect's first neighbours at charge −1, in a trap that the film has anyway or that the defect made."]}], "vertical_levels": [{"from_charge": "+2", "to_charge": "+1", "above_valence_edge_in_hse06_ev": 4.14, "below_conduction_edge_in_hse06_ev": 0.5}, {"from_charge": "+1", "to_charge": "+2", "above_valence_edge_in_hse06_ev": 1.76, "below_conduction_edge_in_hse06_ev": 2.88}, {"from_charge": "0", "to_charge": "+1", "above_valence_edge_in_hse06_ev": 2.47, "below_conduction_edge_in_hse06_ev": 2.17}], "u_by_charge_in_hse06_ev": {"+1": 0.81}, "states_in_hse06": [{"charge": "+2", "unpaired_electrons": 0, "lowest_of_the_charges_tried_at_fermi_levels": "below 2.99 eV", "formation_energy_in_r2scan_ev": -0.14, "correction_included_in_hse06_ev": 0.62, "bonds_of_the_added_W": "O at 1.77, O at 1.79, O at 1.82, O at 1.92, O at 1.98 Å", "unpaired_electrons_tried_in_either_method": [0], "starts": {"HSE06": 1, "r²SCAN": 7}, "largest_force_ev_per_angstrom": 0.018, "relaxed_positions_of_atoms_that_moved_over_0.15_angstrom": {"O25": [7.51, 10.15, 1.95], "O42": [2.5, 6.86, 3.37], "O63": [10.03, 8.62, 2.32], "Sr74": [2.9, 9.69, 2.5], "Sr80": [10.27, 8.12, 5.54], "Ti91": [0.79, 7.52, 3.24], "Ti102": [7.72, 11.09, 0.12]}}, {"charge": "+1", "unpaired_electrons": 1, "carriers": "on or beside the defect", "lowest_of_the_charges_tried_at_fermi_levels": "above 2.99 eV and below 3.80 eV", "formation_energy_in_r2scan_ev": 2.16, "correction_included_in_hse06_ev": 0.19, "bonds_of_the_added_W": "O at 1.78, O at 1.89, O at 1.93, O at 1.94, O at 2.00 Å", "atoms_with_most_spin": [{"atom": "W105", "spin": 0.69}], "unpaired_electrons_tried_in_either_method": [1], "starts": {"HSE06": 1, "r²SCAN": 8}, "largest_force_ev_per_angstrom": 0.03, "relaxed_positions_of_atoms_that_moved_over_0.15_angstrom": {"O63": [10.09, 8.58, 2.33], "Ti91": [0.75, 7.56, 3.24]}}, {"charge": "0", "unpaired_electrons": 2, "carriers": "on or beside the defect", "lowest_of_the_charges_tried_at_fermi_levels": "above 3.80 eV and below 3.82 eV", "formation_energy_in_r2scan_ev": 5.11, "bonds_of_the_added_W": "O at 1.90, O at 1.91, O at 1.96, O at 1.97, O at 2.16 Å", "atoms_with_most_spin": [{"atom": "W105", "spin": 1.32}, {"atom": "O63", "spin": 0.11, "from_the_added_atom_angstrom": 1.9, "bonds": "W at 1.90, Ti at 2.23, Sr at 2.53, Sr at 2.72, Sr at 2.96 Å"}], "other_minima": [{"uncorrected_energy_over_this_in_hse06_ev": 0.02, "unpaired_electrons": 0}, {"uncorrected_energy_over_this_in_hse06_ev": 0.1, "unpaired_electrons": 0}], "unpaired_electrons_tried_in_either_method": [0, 2], "starts": {"HSE06": 4, "r²SCAN": 12}, "largest_force_ev_per_angstrom": 0.033, "relaxed_positions_of_atoms_that_moved_over_0.15_angstrom": {"O47": [10.23, 11.31, 3.9], "O52": [9.42, 11.59, 1.31], "O63": [10.07, 8.41, 2.66]}}, {"charge": "−1", "unpaired_electrons": 3, "carriers": "some trapped elsewhere in the film", "lowest_of_the_charges_tried_at_fermi_levels": "above 3.82 eV", "formation_energy_in_r2scan_ev": 8.34, "correction_included_in_hse06_ev": 0.01, "bonds_of_the_added_W": "O at 1.79, O at 1.82, O at 1.91, O at 1.96, O at 2.20 Å", "atoms_with_most_spin": [{"atom": "Ti102", "spin": 0.87, "from_the_added_atom_angstrom": 3.1, "bonds": "O at 1.83, O at 2.00, O at 2.09, O at 2.15, O at 2.15, O at 2.20 Å"}, {"atom": "Ti93", "spin": 0.81, "from_the_added_atom_angstrom": 3.8, "bonds": "O at 1.81, O at 2.02, O at 2.08, O at 2.08, O at 2.18, O at 2.31 Å"}, {"atom": "W105", "spin": 0.71}, {"atom": "O63", "spin": 0.11, "from_the_added_atom_angstrom": 1.9, "bonds": "W at 1.91, Ti at 2.25, Sr at 2.51, Sr at 2.76, Sr at 3.00 Å"}], "other_minima": [{"uncorrected_energy_over_this_in_hse06_ev": 0.09, "unpaired_electrons": 1}], "unpaired_electrons_tried_in_either_method": [1, 3], "starts": {"HSE06": 2, "r²SCAN": 13}, "largest_force_ev_per_angstrom": 0.03, "relaxed_positions_of_atoms_that_moved_over_0.15_angstrom": {"O27": [7.73, 8.72, 10.81], "O40": [10.7, 0.22, 8.3], "O47": [10.29, 11.14, 3.94], "O48": [1.1, -0.37, 6.95], "O52": [9.63, 11.46, 1.32], "O63": [10.04, 8.44, 2.64]}}]}